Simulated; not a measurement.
{"formula": "C7H5Cl2O2Re", "space_group": "P2_1/m", "property": "relaxed structure and formation energy", "method": {"name": "r²SCAN+rVV10", "program": "dft", "known_error": "On molecular and organic crystals with hydrogen in our tests, none with a Hubbard U, it put 14 formation energies 0.1 eV per atom below their measured enthalpies, and made volumes 5% too small, on average. Its competing phases and elements may have used any of our builds. Put on one zero, their energies agreed within 0.13 meV per atom in nine of ten, but about one magnetic run in fifty ended in another state."}, "notes": ["The values with spin–orbit coupling rest on a further run, with no atom moved. All the others leave it out.", "The hull is built from a list of measured and predicted phases of these elements, in the same method. Most of those were relaxed by a learned potential and then loosely by DFT, which in a few left the potential's cell as it was.", "In our tests the cohesive energies of 22 transition metals missed by 0.4 eV per atom on average, and a compound carries its elements' errors in proportion.", "The formation energy leaves out zero-point energy, which matters with so much hydrogen.", "The cohesive energy is relative to free atoms, and not to free molecules.", "An organic compound can lie far above the hull and still keep, since its bonds change only over high barriers.", "The groups are judged by their atoms' distances, and leave out bonds to metals.", "A label such as H1 counts that element's sites, in the structure's order.", "The formation energy is relative to hcp Re, H₂ molecules, graphite, O₂ molecules and Cl₂ molecules.", "Our list of phases has no other structure of this formula, so none was compared.", "In a crystal of molecules, the gap in r²SCAN+rVV10 was typically 35 to 45% narrower than by G₀W₀ in our tests."], "structure": {"cell": {"a": 6.127, "b": 11.831, "c": 6.129, "beta": 106.59}, "sites": [["Re", "2e", 0.0247, 0.25, 0.4919], ["H", "2e", 0.632, 0.25, 0.6639], ["H", "4f", 0.098, 0.5656, 0.2395], ["H", "4f", 0.3364, 0.1367, 0.9259], ["C", "2e", 0.8152, 0.25, 0.7307], ["C", "4f", 0.0408, 0.6525, 0.2184], ["C", "4f", 0.1888, 0.1907, 0.8755], ["C", "4f", 0.1687, 0.6471, 0.7169], ["O", "4f", 0.2829, 0.585, 0.844], ["Cl", "4f", 0.3001, 0.1165, 0.418]], "relaxed_in": "r²SCAN+rVV10", "before_relaxation": {"source": "a measured one from the Crystallography Open Database", "space_group": "P2_1/m", "cell": {"a": 6.246, "b": 12.216, "c": 6.266, "beta": 106.93}, "sites": [["Re", "2e", 0.0033, 0.25, 0.4764], ["H", "2e", 0.6381, 0.25, 0.6449], ["H", "4f", 0.1123, 0.5842, 0.2667], ["H", "4f", 0.2802, 0.1488, 0.903], ["C", "2e", 0.7931, 0.25, 0.7033], ["C", "4f", 0.0664, 0.6568, 0.2437], ["C", "4f", 0.1552, 0.1933, 0.85], ["C", "4f", 0.188, 0.6492, 0.7294], ["O", "4f", 0.3017, 0.5892, 0.8521], ["Cl", "4f", 0.2723, 0.1206, 0.404]]}}, "values": {"formation_energy_eV_per_atom": -0.323, "energy_above_hull_meV_per_atom": 233, "cohesive_energy_eV_per_atom": 5.14, "band_gap_eV": 2.02, "gap_is_direct": false, "least_direct_gap_eV": 2.24, "density_g_per_cm3": 2.95, "volume_Å3_per_atom": 12.52, "magnetic_order": "none", "formation_energy_with_spin_orbit_eV_per_atom": -0.317, "band_gap_with_spin_orbit_eV": 2.02, "least_direct_gap_with_spin_orbit_eV": 2.25, "covalent_groups_of_non_metals_per_formula_unit": {"C5H5": 1, "CO": 2}, "dimensions_of_bonding": 0, "is_polar": false, "nearest_neighbours_Å": {"H–C": 1.08, "C–O": 1.15, "Re–C": 1.91, "Re–Cl": 2.45}, "neighbours": {"Re": "7 C (2 at 1.91 and 5 at 2.21 to 2.38 Å, the nearest two 79° apart) and 2 Cl at 2.45 Å", "H1, H2 and H3": "1 C at 1.08 Å", "C1, C2 and C3": "1 H at 1.08 Å, 2 C at 1.40 to 1.43 Å (C–C–C 107 to 108°) and 1 Re at 2.21 to 2.38 Å", "C4": "1 O at 1.15 Å and 1 Re at 1.91 Å (O–C–Re 179°)", "O": "1 C at 1.15 Å", "Cl": "1 Re at 2.45 Å"}, "lowest_mixture_of_other_formulas": [{"formula": "C", "share_of_atoms": 0.392}, {"formula": "(H3O)Cl·2H2O", "space_group": "Cc", "share_of_atoms": 0.324, "formation_energy_eV_per_atom": -1.036, "structure_is_from": "the Materials Project"}, {"formula": "(H3O)Cl", "space_group": "R3m", "share_of_atoms": 0.147, "formation_energy_eV_per_atom": -0.969, "structure_is_from": "the Materials Project"}, {"formula": "ReCl3", "space_group": "R-3m", "share_of_atoms": 0.078, "formation_energy_eV_per_atom": -0.916, "structure_is_from": "the Materials Project"}, {"formula": "Re2C", "space_group": "P6_3/mmc", "share_of_atoms": 0.059, "formation_energy_eV_per_atom": -0.104, "structure_is_from": "the Materials Project"}], "energy_above_that_mixture_meV_per_atom": 233}, "measured": ["Measured at an unlisted temperature: a = 6.246 Å, b = 12.216 Å, c = 6.266 Å and β = 106.93° (Green Chemistry, 2014; COD 7214124). The relaxed volume is 6.9% smaller. In the measured cell, the relaxed fractional coordinates put every atom but H within 0.23 Å of its measured place, and every H within 0.37 Å. A measured place of H is often rough, above all where it was found with X-rays, which hardly see H and put it too near the atom that it is bonded to.", "Measured: volume 13.45 Å³/atom (293 K, diffraction)."], "notes_on_the_results": {"notes": ["DFT reaches this structure both by itself and after a learned potential has taken the relaxation's first steps. No distortion of lower symmetry was looked for, except any that an order of spins or orbitals brings, so the crystal may be unstable against one.", "Its volume ends 7% smaller than in the measured structure from which it began. The calculation leaves out thermal and zero-point expansion.", "The strongest bonds, judged by their lengths, form separate ReH₅C₇O₂Cl₂ groups, and the shortest contact between those is H–O at 2.43 Å. Between atoms other than H it is C–O at 3.17 Å.", "No moments survive from a start with parallel spins.", "The band gap is indirect, from the zone-boundary point k = (0.5, 0, 0) to the zone-boundary point k = (0, 0, 0.5). The least direct gap lies at the zone-boundary point k = (0, 0, 0.5). Here k is in the reciprocal axes of the conventional cell."]}, "run_times": {"relaxation_and_ground_state": ["The learned potential PET-MAD, first guess at the structure, which DFT may not use (34 atoms): 15 s on 4 vCPUs (Intel Xeon).", "r²SCAN+rVV10 single point, 2 runs (34 atoms, 18 k-points, spin-polarised): 8 to 9 s each on 16 vCPUs (AMD EPYC).", "r²SCAN+rVV10 single point (34 atoms, 18 k-points): 16 s on 4 vCPUs (AMD EPYC).", "r²SCAN+rVV10 relaxation, 4 runs (34 atoms): from 13 s (108 k-points, 2 steps) to 25 s (18 k-points, 12 steps) on 16 vCPUs (AMD EPYC), summing to 70 s.", "r²SCAN+rVV10 single point with band energies, 3 runs (34 atoms, 20 k-points): from 7 s (bands at 17 k-points) to 18 s (bands at 87 k-points) on 16 vCPUs (AMD EPYC), summing to 35 s.", "r²SCAN+rVV10+SOC single point with band energies (34 atoms, 18 k-points, bands at 13 k-points): 20 s on 16 vCPUs (AMD EPYC).", "Together these used 40 vCPU-minutes."]}}